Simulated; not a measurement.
{"subject": "2H-MoS₂ with Ta on 4.17% of the Mo sites (7.7×10²⁰ cm⁻³)", "series": ["Dopants on 4.17% of the Mo sites of 2H-MoS₂ (7.7×10²⁰ cm⁻³)", "Ta on Mo in 2H-MoS₂"], "host": {"name": "2H-MoS₂", "space_group": "P6_3/mmc", "conventional_vectors_ang": {"a": [3.173, 0.0, 0.0], "b": [-1.587, 2.748, 0.0], "c": [0.0, 0.0, 12.436]}, "about": "Its lattice was relaxed beforehand in our DFT code, with r²SCAN+rVV10. It's the bulk layered crystal, and not a monolayer. Where the cell has several layers, only one holds a dopant.", "conduction_edge_at": "0.53 of the way from Γ to K", "valence_edge_at": "Γ"}, "cell": {"about": "One neutral dopant in a periodic cell with the undoped lattice, so the dopants form an ordered array, all of them substitutional, with no pairs, clusters or compensating defects. It doesn't show whether so much can be dissolved, or how much of it would be active in a real sample. In particular, one neutral dopant can't form a negative DX centre by taking another's electron.", "formula": "Mo23S48Ta", "nearest_dopants_apart_ang": 11.0, "vectors_ang": [[0.0, 10.992, 0.0], [-9.52, 5.496, 0.0], [0.0, 0.0, 12.436]]}, "structure": {"method": "r²SCAN+rVV10 in VASP 6.6.1 (our patched build), on a k-mesh of 3×3×3, through Γ, with our own optimiser. PBEsol first relaxed 6 starts with no symmetry in a cell of 72 atoms: the dopant on its site, with its neighbours moved out or in, with a bond broken in either of two ways, and shaken. r²SCAN+rVV10 then relaxed the lowest few there, each with the symmetry that it nearly had, and the best once more with no symmetry and a bond stretched. A form with less symmetry is taken only if it's lower by about 0.03 eV. In r²SCAN+rVV10, a dopant whose valence differs from the replaced atom's began with a moment, and unless one is given lost it, or was lower without it. A hybrid's own relaxation, which wasn't run, might trap a carrier that this leaves free.", "site": "Mo site, beside 6 S", "point_group": "-6m2", "keeps_the_site's_symmetry": true, "dopant's_move_ang": 0.0, "bonds_ang": ["S 2.438", "S 2.438", "S 2.438", "S 2.438", "S 2.438", "S 2.438"], "the_replaced_atom's_bonds_ang": ["S 2.405", "S 2.405", "S 2.405", "S 2.405", "S 2.405", "S 2.405"], "atoms_near_the_dopant_ang": ["Ta 0.000 0.000 0.000", "S 0.000 1.866 1.569", "S 0.000 1.866 -1.569", "S -1.616 -0.933 1.569", "S -1.616 -0.933 -1.569", "S 1.616 -0.933 1.569", "S 1.616 -0.933 -1.569", "Mo -1.593 2.766 0.000", "Mo 3.192 -0.004 0.000", "Mo 1.593 2.766 0.000", "Mo -1.599 -2.763 0.000", "Mo -3.192 -0.004 0.000", "Mo 1.599 -2.763 0.000", "S 3.170 1.830 1.552", "S 3.170 1.830 -1.552", "S 0.000 -3.661 1.552", "S 0.000 -3.661 -1.552", "S -3.170 1.830 1.552", "S -3.170 1.830 -1.552"]}, "lattice_strain": {"method": "r²SCAN+rVV10 in VASP 6.6.1 (our patched build): the doped cell's stress, less the undoped cell's and corrected for the plane waves' cutoff and the forces left on its atoms, over the host's stiffness. This is the strain that would free the cell, to first order, averaged over the dopant's orientations. It includes the free carriers' own effect. The bands below are at the undoped lattice, and the gap's further change is the undoped host's under this strain, in r²SCAN+rVV10.", "known_error": "Against measured lattices, for 17 dopants in Si, Ge, diamond, GaAs, GaSb and two oxides, the median error in the strain over the dopants' density was 0.25 Å³, or 9%, with every sign right, which passed our check. In those oxides, Nb's in SrTiO₃ was 1% too large, and Sn's in In₂O₃ 37% too small. It has no layered host.", "mean_linear_strain_percent": -0.061, "by_axis_percent": {"across c": 0.333, "along c": -0.85}, "linear_strain_over_the_dopants'_density_ang3": -0.8, "gap's_further_change_eV": -0.052}, "bands": {"method": "Each method is a self-consistent run in VASP 6.6.1 (our patched build) on the structure above, with a Gaussian smearing of 0.08 eV and no spin–orbit coupling. Our own script unfolds its orbitals by projecting them on the host's Bloch states. A doped cell's band edge is where most of the weight of the host's edge state has gone, so the dopant's own states may lie in the gap beyond it. Where the dopant splits degenerate states, an edge or valley is the mean of those that fold onto one k-point of the cell. Changes are from the same cell with no dopant, and an edge's own shift is against the mean potential at the cores of the host's atoms beyond the dopant's neighbours. A share on an atom is that of the weight within all the atoms' spheres. Carriers count as free where over half of their orbital (or 35%, if that gives a whole number of them) lies on the host's few states nearest the edge, or nearly all on its nearest dozen, and the edge itself holds some. Two filled orbitals that share one such state evenly count as one. The plane waves reach 330 eV, with the PAW files Mo_sv, S_GW and Ta_pv. The undoped host's Fermi surface for that many carriers comes from fine k-meshes of its primitive cell, in the same method, at 0 K, and gives the rigid bands' values. The unfolded band's shift and slope at 2 pairs of k-points then give the values with the dopant, and those with the same carriers in a uniform background in its place. Those points lie away from the array's Bragg planes, on HSE06's surface for the nearest of 0.5, 1, 2 or 3 carriers in the cell. An ordered array also slows an orbital just by mixing in the host's states that it folds nearby, as a random alloy wouldn't. So the slope is divided by that which the same mixture of up to 14 of the nearest would have in the rigid bands. The Fermi level and the edges keep the array's repulsion between those states, except among nearly level ones, whose mean is taken. The optical mass is ne²/ε₀ωp², with ωp unscreened, so a measured plasma edge lies lower by about √ε∞. It has no enhancement by phonons. None of these functionals has the carriers' dynamical screening, which narrows a real doped crystal's gap, and only the hybrid has part of their exchange. The array folds host states near the valence edge onto each other, and the dopant's self-consistent potential mixes them. The scattering potential is the root-mean-square matrix element between those that first become nearly level, about 0.62 eV from the edge and 0.66 Å⁻¹ apart, times the cell's volume. Where a second band is nearly level at the same wavevector, the mean includes the element with it too, which may be zero by symmetry. In the Born approximation the rate of scattering between them goes as its square. It isn't a mobility, and says nothing of scattering between other states. It's left out where the dopant mixes them strongly with further levels.", "known_error": "The masses missed our check against measured plasma energies: for 10 pairs of host and dopant, HSE06's median error was 32%, and the meta-GGAs' 19 to 34%. In HSE06, Mo in In₂O₃ got no mass, and counts as a miss. P in Ge was within 1%, Sn in In₂O₃ about 10% too light, C in GaAs 45% too heavy, and Nb in SrTiO₃ 65% too light. Two labs' masses for Al in ZnO themselves differ by a factor of 1.8. The rise of the absorption edge, or of the Fermi level over the valence edge, missed our check: for 10 donors in oxides and GaN, HSE06's was always above the measured one, by a median of 0.24 eV, or 82%, and the meta-GGAs' by 0.23 to 0.29 eV. It had the right order in 39 of the 41 pairs of one lab's samples that differ by over 0.05 eV. The gap's narrowing by carriers missed our check: for Si in β-Ga₂O₃ and Zn in GaAs, HSE06 gave only about 12% of that inferred from measurements, and the meta-GGAs about 5%. In our tests on F in ZnO and Al in Si, a cutoff of 620 eV with finer grids moved the meta-GGAs' change of gap, Fermi level and mass by at most 1%. For Al in 54 atoms of Si, a finer k-mesh moved HSE06's by 3%, 1% and under 1%. The array's shape matters. For 147 dopants in two shapes of cell, scaled to one concentration, r²SCAN's change of gap differed by a median of 0.012 eV (28% of it), and for one in ten by over 0.04 eV, or more than its own size. Between two shapes of cell, for 120 donors and acceptors in r²SCAN, the dopant's effect on the Fermi level differed by a median of 0.006 eV (2% of its depth), and for one in ten by over 0.04 eV (9%). Its effect on the mass differed by under 4% of the mass for nine in ten. ", "HSE06, a screened hybrid": {"k_mesh": "2×2×2, shifted off Γ", "spin": "It was run without spin.", "outcome": "Each dopant gives 1 free hole to the host's valence band, or 7.7×10²⁰ cm⁻³.", "undoped_gap_eV": 1.489, "gap_change_eV": -0.102, "conduction_edge": {"shift_eV": 0.037, "weight_kept_percent": 97, "on_the_dopant_percent": 0.3}, "valence_edge": {"shift_eV": 0.139, "weight_kept_percent": 96, "on_the_dopant_percent": 2.4}, "next_valleys": [{"band": "conduction", "at": "K", "from_the_edge_when_undoped_eV": 0.001, "change_eV": 0.027}], "free_holes": {"with_the_dopant": {"fermi_level_below_the_valence_edge_eV": 0.39, "fermi_level_below_the_conduction_edge_eV": 1.777, "optical_mass_in_electron_masses": 0.79, "unscreened_plasma_energy_eV": 1.16}, "undoped_in_a_uniform_background": {"gap_change_eV": -0.056, "fermi_level_below_the_valence_edge_eV": 0.426, "optical_mass_in_electron_masses": 0.757, "unscreened_plasma_energy_eV": 1.18}, "undoped_with_rigid_bands": {"fermi_level_below_the_valence_edge_eV": 0.408, "optical_mass_in_electron_masses": 0.785, "optical_mass_by_axis": {"across c": 0.731, "along c": 0.919}, "unscreened_plasma_energy_eV": 1.16, "states_at_the_fermi_level_per_eV_cm3": 3.2e+21}}, "band_at_the_fermi_surface": {"slope_over_the_undoped_band's": 0.99, "at_each_pair_of_k_points": [0.99, 1.0], "with_only_the_seven_nearest_put_down_to_the_array": 0.96, "with_the_array's_own_slowing": 0.9, "weight_kept_percent": 86, "on_the_dopant_percent": 5.2, "mostly_in_its_shell": "d", "on_the_replaced_atom_when_undoped_percent": 2.9}, "scattering_potential_for_holes_eV_ang3": 110.0}, "r²SCAN, a meta-GGA": {"k_mesh": "5×5×5, through Γ", "spin": "It was run without spin.", "outcome": "Each dopant gives 1 free hole to the host's valence band, or 7.7×10²⁰ cm⁻³.", "undoped_gap_eV": 1.03, "gap_change_eV": -0.039, "conduction_edge": {"shift_eV": 0.034, "weight_kept_percent": 96, "on_the_dopant_percent": 0.3}, "valence_edge": {"shift_eV": 0.072, "weight_kept_percent": 96, "on_the_dopant_percent": 2.3}, "next_valleys": [{"band": "conduction", "at": "K", "from_the_edge_when_undoped_eV": 0.064, "change_eV": 0.023}], "free_holes": {"with_the_dopant": {"fermi_level_below_the_valence_edge_eV": 0.352, "fermi_level_below_the_conduction_edge_eV": 1.343, "optical_mass_in_electron_masses": 0.876, "unscreened_plasma_energy_eV": 1.1}, "undoped_in_a_uniform_background": {"gap_change_eV": 0.009, "fermi_level_below_the_valence_edge_eV": 0.38, "optical_mass_in_electron_masses": 0.842, "unscreened_plasma_energy_eV": 1.12}, "undoped_with_rigid_bands": {"fermi_level_below_the_valence_edge_eV": 0.382, "optical_mass_in_electron_masses": 0.839, "optical_mass_by_axis": {"across c": 0.78, "along c": 0.989}, "unscreened_plasma_energy_eV": 1.12, "states_at_the_fermi_level_per_eV_cm3": 3.4e+21}, "rigid_bands'_change_with_spin_orbit_coupling": {"fermi_level's_depth_eV": 0.0, "optical_mass_percent": 0}}, "band_at_the_fermi_surface": {"slope_over_the_undoped_band's": 0.96, "at_each_pair_of_k_points": [0.95, 0.96], "with_only_the_seven_nearest_put_down_to_the_array": 0.93, "with_the_array's_own_slowing": 0.88, "weight_kept_percent": 87, "on_the_dopant_percent": 4.8, "mostly_in_its_shell": "d", "on_the_replaced_atom_when_undoped_percent": 2.9}, "scattering_potential_for_holes_eV_ang3": 84.0}, "TASK, a meta-GGA made for band gaps": {"k_mesh": "5×5×5, through Γ", "spin": "It was run without spin.", "outcome": "Each dopant gives 1 free hole to the host's valence band, or 7.7×10²⁰ cm⁻³.", "undoped_gap_eV": 1.225, "gap_change_eV": -0.054, "conduction_edge": {"shift_eV": 0.028, "weight_kept_percent": 95, "on_the_dopant_percent": 0.3}, "valence_edge": {"shift_eV": 0.082, "weight_kept_percent": 95, "on_the_dopant_percent": 2.4}, "next_valleys": [{"band": "conduction", "at": "K", "from_the_edge_when_undoped_eV": -0.072, "change_eV": 0.033}], "free_holes": {"with_the_dopant": {"fermi_level_below_the_valence_edge_eV": 0.365, "fermi_level_below_the_conduction_edge_eV": 1.537, "optical_mass_in_electron_masses": 0.842, "unscreened_plasma_energy_eV": 1.12}, "undoped_in_a_uniform_background": {"gap_change_eV": 0.007, "fermi_level_below_the_valence_edge_eV": 0.399, "optical_mass_in_electron_masses": 0.806, "unscreened_plasma_energy_eV": 1.15}, "undoped_with_rigid_bands": {"fermi_level_below_the_valence_edge_eV": 0.4, "optical_mass_in_electron_masses": 0.804, "optical_mass_by_axis": {"across c": 0.747, "along c": 0.951}, "unscreened_plasma_energy_eV": 1.15, "states_at_the_fermi_level_per_eV_cm3": 3.2e+21}}, "band_at_the_fermi_surface": {"slope_over_the_undoped_band's": 0.95, "at_each_pair_of_k_points": [0.95, 0.96], "with_only_the_seven_nearest_put_down_to_the_array": 0.93, "with_the_array's_own_slowing": 0.86, "weight_kept_percent": 85, "on_the_dopant_percent": 5.1, "mostly_in_its_shell": "d", "on_the_replaced_atom_when_undoped_percent": 2.9}, "scattering_potential_for_holes_eV_ang3": 94.0, "notes": ["In this method the undoped conduction band has another state 0.07 eV further into the gap than the edge that is followed, and so a narrower gap than is given."]}, "LAK, a meta-GGA made for gaps and bonding": {"k_mesh": "5×5×5, through Γ", "spin": "It was run without spin.", "outcome": "Each dopant gives 1 free hole to the host's valence band, or 7.7×10²⁰ cm⁻³.", "undoped_gap_eV": 1.08, "gap_change_eV": -0.044, "conduction_edge": {"shift_eV": 0.034, "weight_kept_percent": 96, "on_the_dopant_percent": 0.3}, "valence_edge": {"shift_eV": 0.078, "weight_kept_percent": 96, "on_the_dopant_percent": 2.2}, "next_valleys": [{"band": "conduction", "at": "K", "from_the_edge_when_undoped_eV": 0.039, "change_eV": 0.025}], "free_holes": {"with_the_dopant": {"fermi_level_below_the_valence_edge_eV": 0.354, "fermi_level_below_the_conduction_edge_eV": 1.389, "optical_mass_in_electron_masses": 0.874, "unscreened_plasma_energy_eV": 1.1}, "undoped_in_a_uniform_background": {"gap_change_eV": 0.005, "fermi_level_below_the_valence_edge_eV": 0.385, "optical_mass_in_electron_masses": 0.836, "unscreened_plasma_energy_eV": 1.13}, "undoped_with_rigid_bands": {"fermi_level_below_the_valence_edge_eV": 0.386, "optical_mass_in_electron_masses": 0.834, "optical_mass_by_axis": {"across c": 0.78, "along c": 0.969}, "unscreened_plasma_energy_eV": 1.13, "states_at_the_fermi_level_per_eV_cm3": 3.3e+21}}, "band_at_the_fermi_surface": {"slope_over_the_undoped_band's": 0.95, "at_each_pair_of_k_points": [0.95, 0.96], "with_only_the_seven_nearest_put_down_to_the_array": 0.93, "with_the_array's_own_slowing": 0.87, "weight_kept_percent": 86, "on_the_dopant_percent": 4.8, "mostly_in_its_shell": "d", "on_the_replaced_atom_when_undoped_percent": 2.9}, "scattering_potential_for_holes_eV_ang3": 89.0}, "agreement": "The methods agree on the number of free carriers. At the undoped lattice the gap narrows in HSE06, r²SCAN, TASK and LAK. Against the rigid bands', the optical mass changes by no more than 8% in HSE06, r²SCAN, TASK and LAK."}, "run_times": ["PBEsol relaxation of a doped cell in VASP, 6 runs (72 atoms): 483 to 1,086 s each on 16 vCPUs (AMD EPYC).", "r²SCAN+rVV10 relaxation of a doped cell in VASP, 2 runs (72 atoms): 1,321 to 3,780 s each on 32 vCPUs (AMD EPYC).", "r²SCAN bands of the doped cell in VASP (72 atoms): 1,124 s on 32 vCPUs (AMD EPYC).", "r²SCAN+rVV10 stress of the doped cell in VASP (72 atoms): 1,587 s on 32 vCPUs (AMD EPYC).", "r²SCAN+rVV10 stress of the undoped cell in VASP (72 atoms): 1,546 s on 32 vCPUs (AMD EPYC).", "r²SCAN bands of the undoped cell in VASP (72 atoms): 1,146 s on 32 vCPUs (Intel Xeon).", "r²SCAN bands of the undoped cell with carriers in a uniform background in VASP (72 atoms): 1,047 s on 32 vCPUs (AMD EPYC).", "TASK bands of the doped cell in VASP (72 atoms): 1,040 s on 32 vCPUs (AMD EPYC).", "TASK bands of the undoped cell in VASP (72 atoms): 1,119 s on 32 vCPUs (AMD EPYC).", "TASK bands of the undoped cell with carriers in a uniform background in VASP (72 atoms): 1,542 s on 32 vCPUs (AMD EPYC).", "LAK bands of the doped cell in VASP (72 atoms): 1,031 s on 32 vCPUs (AMD EPYC).", "LAK bands of the undoped cell in VASP (72 atoms): 828 s on 32 vCPUs (AMD EPYC).", "LAK bands of the undoped cell with carriers in a uniform background in VASP (72 atoms): 1,079 s on 32 vCPUs (AMD EPYC).", "HSE06 bands of the doped cell in VASP (72 atoms): 8,053 s on 32 vCPUs (AMD EPYC).", "HSE06 bands of the undoped cell in VASP (72 atoms): 6,983 s on 32 vCPUs (AMD EPYC).", "HSE06 bands of the undoped cell with carriers in a uniform background in VASP (72 atoms): 7,673 s on 32 vCPUs (AMD EPYC)."]}